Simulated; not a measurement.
{"formula": "BaCa2LaCo", "space_group": "P4/mmm", "property": "electric field gradients and quadrupole couplings", "method": {"name": "r²SCAN", "program": "dft", "known_error": "In our tests on 74 crystals, none a known magnet or with a U, 83 quadrupole couplings lay typically 10% from the measured ones, but small ones can be far off, and in four salts with nearly degenerate d orbitals Fe's Mössbauer splittings were mostly 1.6 to 3 times too large."}, "notes": ["The gradients are for atoms at rest. Vzz is the tensor's principal value of largest size. A coupling is the size of eQVzz/h, for the isotope's tabulated quadrupole moment Q (Stone, IAEA, INDC(NDS)-0833, 2021).", "The remaining notes are on the crystal's structure and ground state.", "r²SCAN puts the magnetic metals Cr, Fe and Co too low in energy beside many of their compounds, so one that has been made can seem unstable, most of all where that element is among its competing phases.", "r²SCAN can give a metal moments that are too large, or that the real one lacks, and can choose the wrong order."], "caution": "Some of these results are doubtful; see the notes after them.", "values": {"sites": {"Ba": {"Vzz_1e21_V_per_m2": 0.14, "asymmetry": 0.0, "isotope": "137Ba", "quadrupole_coupling_size_MHz": 0.785, "highest_NQR_line_MHz": 0.392}, "Ca": {"Vzz_1e21_V_per_m2": -5.0, "asymmetry": 0.14, "isotope": "43Ca", "quadrupole_coupling_size_MHz": 4.93, "highest_NQR_line_MHz": 1.05}, "La": {"Vzz_1e21_V_per_m2": -0.26, "asymmetry": 0.0, "isotope": "139La", "quadrupole_coupling_size_MHz": 1.3, "highest_NQR_line_MHz": 0.278}, "Co": {"Vzz_1e21_V_per_m2": 4.88, "asymmetry": 0.0, "Vzz_axis": "along c (towards a neighbouring La)", "isotope": "59Co", "quadrupole_coupling_size_MHz": 49.6, "highest_NQR_line_MHz": 10.6}}}, "structure": {"cell": {"a": 5.95, "c": 5.264}, "sites": [["Ba", "1a", 0, 0, 0], ["Ca", "2e", 0, 0.5, 0.5], ["La", "1c", 0.5, 0.5, 0], ["Co", "1d", 0.5, 0.5, 0.5]], "relaxed_in": "r²SCAN", "starting_structure": "a calculated one from the Alexandria database"}, "ground_state": {"method": "r²SCAN", "program": "dft", "energy_above_hull_meV_per_atom": 121, "magnetic_order": "ferrimagnetic", "kind_of_order_is_decided_in_this_method": false}, "notes_on_the_results": {"notes": ["At Ba, Ca and La, a coarser mesh of k-points may change the gradient by up to a quarter, or by 0.04 × 10²¹ V/m² where it is small.", "The gradients are those of the magnetic state, whose order, uneven filling of the orbitals or slight distortion can give a site a gradient or an asymmetry that the structure's symmetry forbids. Where it makes a site's atoms differ, the largest is given. Vzz runs from +3.83 to +4.88 at Co and from −5.00 to −4.54 at Ca. An NQR line leaves out the hyperfine field of that order, which would split it.", "The remaining notes are on the crystal's structure and ground state.", "The magnetic order is undecided, since the lowest states are too close to rank with confidence.", "In its magnetic order, a distortion shifts atoms by up to 0.02 Å, which is averaged out in the structure that is given."]}, "run_times": {"this_property": ["r²SCAN single point with electric field gradients, 2 runs (10 atoms, spin-polarised): 95 s (486 k-points) and 3.0 min (1,152 k-points) on 16 vCPUs (AMD EPYC).", "r²SCAN single point (10 atoms, 256 k-points, spin-polarised): 67 s on 16 vCPUs (AMD EPYC).", "Together these used 91 vCPU-minutes."]}}